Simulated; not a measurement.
{"formula": "MgSeO4", "space_group": "Cmce", "property": "phonon spectrum", "method": {"name": "harmonic phonons by finite displacements in r²SCAN", "program": "The DFT code for the forces and phonopy 4.13 for the interpolation, with our own scripts for the force constants and sums", "known_error": "In our tests of r²SCAN on insulators without moments, the highest optical frequency at Γ, without any longitudinal shift, was typically 1.3% from the measured one (91 crystals) and the entropy at 298 K 1.2% (62), with nine in ten within about 6 and 4%, but one soft polar mode was 30% too low."}, "notes": ["The force constants are from frozen waves at 6 distinct wavevectors, on a superlattice that is at least 12 Å across.", "The LO–TO splitting is from Born charges and ε∞ found by perturbation theory with r²SCAN.", "The optical frequencies at Γ are without the shift of the longitudinal modes.", "The sums over the modes are given whether or not the crystal survives to each temperature, and leave out anharmonicity and thermal expansion.", "An instability between the calculated wavevectors could be missed, as could a weak one to a uniform strain.", "The Debye temperature is that of a Debye spectrum with the same mean frequency, and can lie far from the usual one, which rests on the sound waves.", "The dispersion's lines are in the reciprocal axes of the conventional cell, and run from Γ up to the wave that doubles the primitive cell. A point with * is interpolated, which is least sure for the lowest branches, and can make a real mode imaginary. At ζ = 0 the longitudinal modes have their shift for that direction.", "Wavevectors q are in the reciprocal axes of the conventional cell. After ≡ comes the shortest equivalent one.", "The remaining notes are on the crystal's structure and ground state.", "The gap in r²SCAN is typically 20 to 30% too narrow, by our tests."], "values": {"has_imaginary_modes": false, "highest_frequency_cm-1": 1017, "optical_frequencies_at_gamma_cm-1": [73, 94, 104, 117, 122, 124, 129, 132, 137, 140, 157, 159, 168, 169, 195, 198, 202, 203, 205, 211, 222, 232, 247, 256, 261, 262, 263, 264, 270, 276, 292, 295, 298, 316, 319, 320, 330, 339, 344, 356, 367, 371, 415, 427, 429, 429, 432, 433, 469, 477, 507, 513, 520, 820, 826, 842, 843, 850, 857, 898, 900, 908, 908, 912, 916, 948, 955, 957, 975], "highest_longitudinal_frequency_at_gamma_cm-1": 1017, "frequencies_at_zone_boundary_cm-1": {"q = (1, 0, 0) ≡ (0, 1, 0)": [53, 54, 65, 87, 95, 105, 108, 111, 125, 125, 132, 137, 138, 144, 157, 182, 184, 187, 192, 204, 205, 211, 212, 224, 234, 237, 248, 249, 265, 271, 272, 276, 289, 290, 295, 306, 306, 313, 313, 333, 339, 355, 380, 380, 384, 389, 423, 430, 437, 448, 452, 465, 479, 498, 526, 533, 820, 842, 848, 849, 855, 857, 896, 900, 909, 910, 912, 916, 942, 957, 959, 1016], "q = (0, 0, 1/2)": [57, 57, 76, 76, 87, 87, 123, 123, 127, 127, 147, 147, 156, 156, 159, 159, 165, 165, 206, 206, 225, 225, 231, 231, 234, 234, 248, 248, 283, 283, 290, 290, 302, 302, 304, 304, 321, 321, 335, 335, 362, 362, 364, 364, 389, 389, 410, 410, 420, 420, 458, 458, 510, 510, 516, 516, 820, 820, 854, 854, 859, 859, 894, 894, 898, 898, 928, 928, 950, 950, 982, 982], "q = (1, 0, 1/2) ≡ (0, 1, 1/2)": [71, 71, 95, 95, 109, 109, 122, 122, 125, 125, 131, 131, 133, 133, 165, 165, 166, 166, 208, 208, 227, 227, 227, 227, 247, 247, 250, 250, 264, 264, 279, 279, 290, 290, 298, 298, 337, 337, 342, 342, 360, 360, 373, 373, 398, 398, 409, 409, 425, 425, 457, 457, 480, 480, 538, 538, 815, 815, 850, 850, 859, 859, 897, 897, 898, 898, 920, 920, 944, 944, 993, 993], "q = (1/2, 1/2, 0)": [82, 82, 98, 98, 104, 104, 126, 126, 135, 135, 143, 143, 162, 162, 167, 167, 189, 189, 200, 200, 206, 206, 212, 212, 228, 228, 242, 242, 243, 243, 263, 263, 295, 295, 303, 303, 307, 307, 324, 324, 370, 370, 380, 380, 391, 391, 408, 408, 439, 439, 458, 458, 504, 504, 520, 520, 824, 824, 840, 840, 880, 880, 905, 905, 908, 908, 918, 918, 957, 957, 975, 975], "q = (1/2, 1/2, 1/2)": [90, 90, 92, 92, 109, 109, 122, 122, 133, 133, 138, 138, 163, 163, 174, 174, 194, 194, 201, 201, 208, 208, 227, 227, 238, 238, 242, 242, 252, 252, 269, 269, 298, 298, 308, 308, 315, 315, 336, 336, 371, 371, 376, 376, 383, 383, 414, 414, 436, 436, 452, 452, 499, 499, 525, 525, 817, 817, 834, 834, 871, 871, 882, 882, 912, 912, 930, 930, 966, 966, 968, 968]}, "dispersion_cm-1": {"(ζ, 0, 0)": {"ζ = 0": [0, 0, 0, 73, 94, 104, 117, 122, 124, 129, 132, 139, 140, 157, 159, 168, 169, 195, 198, 202, 203, 205, 211, 232, 247, 256, 261, 262, 263, 264, 270, 276, 291, 293, 295, 302, 316, 319, 320, 339, 344, 356, 367, 371, 389, 415, 427, 429, 429, 432, 433, 469, 477, 507, 513, 520, 820, 826, 842, 843, 850, 898, 900, 908, 908, 912, 916, 946, 948, 955, 957, 975], "ζ = 1/2*": [48, 91, 99, 103, 112, 117, 119, 120, 134, 136, 143, 158, 158, 159, 162, 169, 191, 195, 197, 199, 202, 208, 209, 214, 214, 232, 242, 243, 248, 249, 263, 266, 272, 283, 305, 311, 312, 316, 321, 329, 364, 374, 378, 382, 384, 392, 408, 409, 439, 444, 451, 462, 503, 503, 517, 525, 821, 830, 833, 845, 873, 890, 898, 905, 909, 909, 910, 933, 956, 959, 960, 983], "ζ = 1": [53, 54, 65, 87, 95, 105, 108, 111, 125, 125, 132, 137, 138, 144, 157, 182, 184, 187, 192, 204, 205, 211, 212, 224, 234, 237, 248, 249, 265, 271, 272, 276, 289, 290, 295, 306, 306, 313, 313, 333, 339, 355, 380, 380, 384, 389, 423, 430, 437, 448, 452, 465, 479, 498, 526, 533, 820, 842, 848, 849, 855, 857, 896, 900, 909, 910, 912, 916, 942, 957, 959, 1016]}, "(0, ζ, 0)": {"ζ = 0": [0, 0, 0, 73, 94, 104, 117, 122, 124, 129, 132, 137, 140, 157, 161, 168, 169, 195, 198, 202, 203, 206, 211, 222, 232, 247, 256, 261, 262, 264, 270, 276, 288, 292, 295, 298, 316, 319, 330, 339, 342, 344, 356, 371, 412, 415, 427, 429, 432, 433, 460, 469, 477, 507, 515, 520, 826, 842, 843, 850, 852, 857, 898, 900, 908, 908, 916, 918, 948, 955, 957, 1017], "ζ = 1/2*": [25, 44, 81, 82, 87, 101, 105, 116, 122, 124, 131, 133, 138, 143, 169, 174, 180, 184, 192, 204, 209, 211, 211, 223, 232, 240, 252, 258, 265, 270, 272, 283, 285, 291, 298, 299, 302, 311, 328, 331, 342, 349, 366, 377, 400, 402, 425, 430, 434, 440, 457, 468, 479, 502, 520, 527, 822, 842, 845, 850, 854, 857, 897, 899, 909, 911, 913, 917, 944, 957, 957, 1017], "ζ = 1": [53, 54, 65, 87, 95, 105, 108, 111, 125, 125, 132, 137, 138, 144, 157, 182, 184, 187, 192, 204, 205, 211, 212, 224, 234, 237, 248, 249, 265, 271, 272, 276, 289, 290, 295, 306, 306, 313, 313, 333, 339, 355, 380, 380, 384, 389, 423, 430, 437, 448, 452, 465, 479, 498, 526, 533, 820, 842, 848, 849, 855, 857, 896, 900, 909, 910, 912, 916, 942, 957, 959, 1016]}, "(0, 0, ζ)": {"ζ = 0": [0, 0, 0, 73, 94, 104, 117, 122, 124, 129, 133, 137, 140, 157, 159, 168, 169, 195, 198, 202, 205, 208, 211, 222, 247, 256, 258, 262, 263, 264, 270, 276, 292, 295, 298, 316, 319, 320, 330, 339, 344, 354, 367, 371, 380, 415, 427, 429, 429, 432, 433, 470, 507, 509, 513, 520, 820, 842, 843, 849, 850, 857, 900, 908, 908, 912, 916, 916, 948, 957, 975, 984], "ζ = 1/4*": [45, 47, 68, 78, 84, 89, 114, 120, 129, 130, 136, 140, 144, 154, 154, 168, 182, 184, 197, 206, 214, 215, 221, 226, 237, 250, 252, 257, 259, 276, 279, 288, 293, 295, 299, 318, 324, 327, 331, 346, 353, 356, 357, 366, 379, 403, 420, 421, 425, 427, 444, 467, 509, 509, 513, 519, 819, 829, 846, 853, 856, 859, 898, 899, 901, 904, 922, 926, 948, 955, 977, 984], "ζ = 1/2": [57, 57, 76, 76, 87, 87, 123, 123, 127, 127, 147, 147, 156, 156, 159, 159, 165, 165, 206, 206, 225, 225, 231, 231, 234, 234, 248, 248, 283, 283, 290, 290, 302, 302, 304, 304, 321, 321, 335, 335, 362, 362, 364, 364, 389, 389, 410, 410, 420, 420, 458, 458, 510, 510, 516, 516, 820, 820, 854, 854, 859, 859, 894, 894, 898, 898, 928, 928, 950, 950, 982, 982]}}, "density_of_states": {"bin_width_cm-1": 100, "percent_of_modes": [6, 20, 22, 15, 10, 4, 0, 0, 11, 11, 0]}, "mean_frequency_cm-1": 408, "mean_frequency_by_element_cm-1": {"Mg": 255, "Se": 348, "O": 461}, "debye_temperature_of_the_mean_frequency_K": 783, "widest_gap_cm-1": 275, "branch_groups": [{"branches": 52, "range_cm-1": [0, 470], "kinetic_energy_percent": {"O": 60, "Mg": 22, "Se": 17}}, {"branches": 4, "range_cm-1": [476, 538], "kinetic_energy_percent": {"O": 74, "Se": 19}}, {"branches": 16, "range_cm-1": [813, 1017], "kinetic_energy_percent": {"O": 85, "Se": 15}}], "zero_point_energy_meV_per_atom": 75.9, "vibrational_free_energy_meV_per_atom": {"50 K": 76, "100 K": 74, "200 K": 65, "298 K": 49, "600 K": -34, "1000 K": -198}, "vibrational_entropy_J_per_K_mol_atoms": {"50 K": 1.1, "100 K": 4.6, "200 K": 12.4, "298 K": 18.9, "600 K": 33.2, "1000 K": 45.1}, "isochoric_heat_capacity_J_per_K_mol_atoms": {"50 K": 2.7, "100 K": 7.9, "200 K": 14.5, "298 K": 18.0, "600 K": 22.4, "1000 K": 23.9}, "isochoric_specific_heat_at_298_K_J_per_g_K": 0.646, "mean_on_site_force_constant_N_per_m": {"Mg": 105, "Se": 981, "O": 284}, "rms_displacement_along_one_axis_at_298_K_Å": {"Mg": 0.092, "Se": 0.071, "O": 0.106}, "rms_displacement_along_one_axis_at_0_K_Å": {"Mg": 0.056, "Se": 0.035, "O": 0.062}, "rms_displacement_by_axis_at_298_K_Å": {"Mg": {"a": 0.098, "b": 0.087, "c": 0.09}, "Se": {"a": 0.076, "b": 0.072, "c": 0.063}, "O": {"a": 0.118, "b": 0.104, "c": 0.094}}}, "structure": {"cell": {"a": 6.677, "b": 13.315, "c": 6.311}, "sites": [["Mg", "8f", 0, 0.1072, 0.1345], ["Se", "8f", 0, 0.1296, 0.6023], ["O", "8f", 0, 0.0517, 0.8075], ["O", "8f", 0, 0.2413, 0.7043], ["O", "16g", 0.1879, 0.1099, 0.4395]], "relaxed_in": "r²SCAN", "starting_structure": "a guess, made by putting other elements into another crystal's structure, and relaxing or resizing it with learned potentials"}, "ground_state": {"method": "r²SCAN", "program": "dft", "energy_above_hull_meV_per_atom": 59, "magnetic_order": "none"}, "notes_on_the_results": {"notes": ["The zone's boundary is listed only where a wave doubles the cell. The softest mode there has 46% of its kinetic energy on Se, 40% on O and 13% on Mg, and moves the atoms mostly along a. O moves furthest.", "The remaining notes are on the crystal's structure and ground state.", "The crystal lies 59 meV per atom above another structure of this formula, one from the Materials Project in space group Cmcm."]}, "run_times": {"this_property": ["r²SCAN single point (24 atoms, 48 k-points): 10 s on 4 vCPUs (AMD EPYC).", "r²SCAN single point, 95 runs: from 5 s (24 atoms, 48 k-points) to 13 s (48 atoms, 24 k-points) on 16 vCPUs (AMD EPYC), summing to 14 min.", "r²SCAN DFPT permittivity and Born charges with their ground state (24 atoms, 36 k-points, further k-points of its own for the field's response): 11 s on 16 vCPUs (AMD EPYC).", "phonopy, phonon spectrum and thermal properties from given force constants (24 atoms): 8 s on 4 vCPUs (AMD EPYC).", "phonopy, phonon density of states from given force constants (24 atoms): 4 s on 4 vCPUs (AMD EPYC).", "phonopy, phonon dispersion from given force constants (24 atoms): 2 s on 4 vCPUs (AMD EPYC).", "Together these used 3.8 vCPU-hours."]}}